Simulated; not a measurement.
{"formula": "Ba2MnTeSe2", "space_group": "Pnma", "property": "refractive index and optical absorption", "method": {"name": "r²SCAN+rVV10 by independent particles, moved to HSE06's gap, without excitons, local fields, phonons or spin–orbit coupling", "program": "dft", "known_error": "We have no test on magnets, and in our tests on 54 other crystals with direct gaps over 1.2 eV, it missed the refractive index measured below the gap by 3% on average."}, "notes": ["In a magnet one shift for all transitions is crude, and those within an ion's own shell, which colour many such crystals, are missing. If p, d or f levels of Te form a band edge, spin–orbit coupling mixes them, which can brighten a weak or forbidden transition, though not one that parity forbids.", "Spin–orbit coupling, which is left out, narrows the band gap by an estimated 0.07 eV, and may move the onsets by as much.", "The onsets share the error of HSE06's gap. In our tests on eight chalcogenides of divalent manganese, HSE06 missed the measured gap by 0.3 eV on average, and was about 1 eV too narrow in the one oxide.", "The remaining notes are on the crystal's structure and ground state.", "Without a U, the gap in r²SCAN+rVV10 of a compound with moments on an open d shell can be several times too narrow.", "r²SCAN+rVV10 can choose the wrong magnetic order, or give one to a crystal that really has none."], "caution": "Some of these results are doubtful; see the notes after them.", "values": {"refractive_index_at_long_wavelengths": 2.4, "electronic_permittivity": 5.77, "refractive_index_at_589_nm": 2.59, "refractive_index_at_589_nm_by_polarisation": {"along a": 2.56, "along b": 2.65, "along c": 2.57}, "birefringence_at_long_wavelengths": 0.052, "birefringence_at_589_nm": 0.09, "abbe_number": null, "onset_of_direct_absorption_at_1_per_μm_eV": 2.82, "onset_above_band_gap_eV": 0.61, "onset_of_direct_absorption_at_10_per_μm_eV": 3.16, "direct_absorption_at_589_nm_per_μm": 0, "efficiency_of_an_ideal_solar_cell_0.5_μm_thick_by_direct_absorption_percent": 6.0}, "structure": {"cell": {"a": 9.248, "b": 4.597, "c": 18.074}, "sites": [["Ba", "4c", 0.0826, 0.25, 0.2122], ["Ba", "4c", 0.2274, 0.25, 0.9573], ["Mn", "4c", 0.1354, 0.25, 0.6371], ["Te", "4c", 0.0034, 0.25, 0.4016], ["Se", "4c", 0.1823, 0.25, 0.7734], ["Se", "4c", 0.3768, 0.25, 0.5733]], "relaxed_in": "r²SCAN+rVV10", "starting_structure": "a calculated one from the Materials Project"}, "ground_state": {"method": "r²SCAN+rVV10", "program": "dft", "energy_above_hull_meV_per_atom": 0, "magnetic_order": "antiferromagnetic"}, "notes_on_the_results": {"notes": ["Every transition is moved up by 0.59 eV, which makes the least direct gap 2.21 eV, as in HSE06. That is also its band gap.", "The transition across r²SCAN+rVV10's least direct gap is forbidden or nearly so: its Kane energy 2|p|²/m is under 0.01 eV. The first transition at that point whose mean Kane energy is 1 eV or more lies 1.08 eV higher.", "Direct absorption that is under 1 per μm, but can still matter in a thick piece, begins at the least direct gap of 2.21 eV.", "The polarisations' onsets lie close together: their spread, from where one reaches 1 per μm to where all do, is 0.07 eV.", "Up to 9 eV, the mean ε₂, smoothed by 0.1 eV, has a peak of 8.6 at 6.6 eV.", "The mean index rises by 0.1946 from 656 to 486 nm, for an Abbe number of 8.2, which doesn't count, since the crystal absorbs at or near those wavelengths.", "Sunlight (AM1.5G) offers 10.5 mA/cm² above the band gap of 2.21 eV, of which a film 500 nm thick on a mirror, with no reflection at its front, absorbs 3.5. With only the radiative loss of a perfect absorber with that gap, a film's efficiency would be 6.0%.", "The order of its spins splits polarisations that the given structure makes alike, so the spread of the onsets is unsure, and the birefringence may owe something to that order."]}, "run_times": {"this_property": ["HSE06 single point (48 atoms, 4 k-points, spin-polarised): 72 s on 32 vCPUs (AMD EPYC).", "r²SCAN+rVV10 single point with independent-particle optics (48 atoms, 24 k-points, 716 bands, k·p interpolation between the k-points, spin-polarised): 9.1 min on 16 vCPUs (AMD EPYC).", "r²SCAN+rVV10 single point with independent-particle optics (48 atoms, 24 k-points, 1 k-point for the optics, 212 empty bands, spin-polarised): 9.2 min on 16 vCPUs (AMD EPYC).", "Together these used 5.5 vCPU-hours."]}}